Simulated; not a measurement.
{"formula": "Y3MgPt12", "space_group": "P4/mmm", "property": "electric field gradients and quadrupole couplings", "method": {"name": "r²SCAN", "program": "dft", "known_error": "In our tests on 74 crystals, 83 quadrupole couplings of various elements lay typically 10% from the measured ones, and within 25% four times in five, though small ones can be far off."}, "notes": ["Spin–orbit coupling is left out, which can move the gradients at and beside Pt. In our tests it moved some heavy elements' by next to nothing, and Bi's in Bi₂Se₃ by over half."], "caution": "Some of these results are doubtful; see the notes after them.", "values": {"sites": null}, "structure": {"cell": {"a": 4.061, "c": 16.19}, "sites": [["Y", "1a", 0, 0, 0], ["Y", "2g", 0, 0, 0.2559], ["Mg", "1b", 0, 0, 0.5], ["Pt", "1c", 0.5, 0.5, 0], ["Pt", "1d", 0.5, 0.5, 0.5], ["Pt", "2h", 0.5, 0.5, 0.2557], ["Pt", "4i", 0, 0.5, 0.1279], ["Pt", "4i", 0, 0.5, 0.3841]], "relaxed_in": "r²SCAN", "starting_structure": "a calculated one from the Alexandria database"}, "ground_state": {"method": "r²SCAN", "program": "dft", "energy_above_hull_meV_per_atom": 7, "magnetic_order": "none"}, "notes_on_the_results": {"notes": ["The gradients are for atoms at rest. Vzz is the tensor's principal value of largest size, in 10²¹ V/m², and η its asymmetry. A site's number counts its element's sites in the structure's order. None is given as a value, since a gradient at Pt didn't settle.", "At Pt1, Vzz = −14.4 along c and η = 0.", "The gradient at Pt2 didn't settle, since its Vzz of about −1.44 changes by 0.48 on a coarser mesh of k-points.", "At Pt3, Vzz = −17.7 along c and η = 0.", "At Pt4, Vzz = −13.3 at right angles to c and η = 0.16.", "At Pt5, Vzz = −9.90 at right angles to c and η = 0.22.", "By Löwdin's projections, Pt1's d orbitals hold 9.02 electrons, and dxy + dx²−y² − (dxz + dyz)/2 − dz² is +0.05, with z along the axis of Vzz; Pt3's d orbitals hold 9.02 electrons, and dxy + dx²−y² − (dxz + dyz)/2 − dz² is +0.06, with z along the axis of Vzz; Pt4's d orbitals hold 9.01 electrons, and dxy + dx²−y² − (dxz + dyz)/2 − dz² is +0.06, with z along the axis of Vzz. These counts move charge from anions to cations, so they compare only between sites with like neighbours, and to about 0.03 electron. A positive imbalance makes Vzz more positive, but uneven p orbitals, which aren't counted, often outweigh it.", "Vzz at other sites: Y1 −0.16, Y2 −0.16, Mg −0.17. Vzz at Y is unsure, since it changes much with the k-points.", "At another element's site that isn't called unsure, a coarser mesh of k-points may change the gradient by up to a quarter, or by 0.04 × 10²¹ V/m² where it is small."]}, "run_times": {"this_property": ["r²SCAN single point with electric field gradients (16 atoms, 726 k-points, 800 eV cutoff): 28 s on 16 vCPUs (AMD EPYC).", "r²SCAN single point with electric field gradients (16 atoms, 324 k-points, 800 eV cutoff): 2.4 min on 4 vCPUs (Intel Xeon).", "r²SCAN single point (16 atoms, 768 k-points): 20 s on 16 vCPUs (AMD EPYC).", "Together these used 22 vCPU-minutes."]}}